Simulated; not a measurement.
{"formula": "BaRhIn5", "space_group": "P4/mmm", "property": "relaxed structure and formation energy", "method": {"name": "r²SCAN", "program": "dft", "known_error": "On alloys and other crystals with few anions or none in our tests, it missed measured formation enthalpies by 0.05 eV per atom and volumes by 1.5% on average. Its competing phases and elements may have used any of our builds. Put on one zero, their energies agreed within 0.13 meV per atom in nine of ten, but about one magnetic run in fifty ended in another state."}, "notes": ["A learned potential took the relaxation's first steps, and DFT finished it. No distortion of lower symmetry was looked for, except any that an order of spins or orbitals brings, so the crystal may be unstable against one.", "The hull is built from a list of measured and predicted phases of these elements, in the same method. Most of those were relaxed by a learned potential and then loosely by DFT, which in a few left the potential's cell as it was.", "In our tests the cohesive energies of 22 transition metals missed by 0.4 eV per atom on average, and a compound carries its elements' errors in proportion.", "The states at the Fermi level are averaged over about 0.1 eV.", "A label such as In1 counts that element's sites, in the structure's order.", "The formation energy is relative to bcc Ba, fcc Rh and tetragonal In.", "Our list of phases has no other structure of this formula, so none was compared."], "values": {"formation_energy_eV_per_atom": -0.416, "energy_above_hull_meV_per_atom": 107, "cohesive_energy_eV_per_atom": 3.2, "band_gap_eV": 0.0, "states_at_fermi_level_per_eV_per_atom": 0.32, "unenhanced_sommerfeld_coefficient_mJ_per_K2_per_mol_of_atoms": 0.75, "density_g_per_cm3": 7.45, "volume_Å3_per_atom": 25.92, "magnetic_order": "none", "dimensions_of_bonding": 3, "is_polar": false, "nearest_neighbours_Å": {"Rh–In": 2.81, "Ba–In": 3.39}, "neighbours": {"Ba": "12 In (4 at 3.39 and 8 at 3.45 Å)", "Rh": "8 In at 2.81 Å [cube]", "In1": "4 Ba at 3.39 Å and 8 In at 3.45 Å [cuboctahedron]", "In2": "2 Rh at 2.81 Å, 7 In (1 at 2.93, 4 at 3.39 and 2 at 3.45 Å) and 2 Ba at 3.45 Å"}, "shortest_distances_of_other_pairs_Å": {"Ba–Rh": 3.95}, "lowest_mixture_of_other_formulas": [{"formula": "Ba2Rh4In13", "space_group": "Cmc2_1", "share_of_atoms": 0.679, "formation_energy_eV_per_atom": -0.516, "structure_is_by_analogy": true}, {"formula": "BaIn4", "space_group": "I4/mmm", "share_of_atoms": 0.268, "formation_energy_eV_per_atom": -0.513, "structure_is_from": "the Materials Project"}, {"formula": "BaIn2", "space_group": "Imma", "share_of_atoms": 0.054, "formation_energy_eV_per_atom": -0.655, "structure_is_from": "the Materials Project"}], "energy_above_that_mixture_meV_per_atom": 107}, "structure": {"cell": {"a": 4.795, "c": 7.892}, "sites": [["Ba", "1a", 0, 0, 0], ["Rh", "1b", 0, 0, 0.5], ["In", "1c", 0.5, 0.5, 0], ["In", "4i", 0, 0.5, 0.3146]], "relaxed_in": "r²SCAN", "before_relaxation": {"source": "a calculated one from the Alexandria database", "space_group": "P4/mmm", "cell": {"a": 4.833, "c": 7.954}, "sites": [["Ba", "1a", 0, 0, 0], ["Rh", "1b", 0, 0, 0.5], ["In", "1c", 0.5, 0.5, 0], ["In", "4i", 0, 0.5, 0.3141]]}}, "notes_on_the_results": {"notes": ["No lower state came from starting with parallel or opposed spins."]}, "run_times": {"relaxation_and_ground_state": ["The learned potential PET-MAD, first guess at the structure, which DFT may not use (7 atoms): 14 s on 4 vCPUs (AMD EPYC).", "r²SCAN single point, 9 runs: from 7 s (7 atoms, 192 k-points, light settings) to 29 s (14 atoms, 128 k-points, spin-polarised, light settings) on 4 vCPUs, summing to 2.2 min.", "r²SCAN single point (14 atoms, 96 k-points, spin-polarised, light settings): 9 s on 16 vCPUs (Intel Xeon).", "r²SCAN relaxation (7 atoms, 216 k-points, 4 steps): 10 s on 4 vCPUs (Intel Xeon).", "r²SCAN relaxation (7 atoms, 500 k-points, 4 steps): 8 s on 16 vCPUs (Intel Xeon).", "r²SCAN single point with band energies (7 atoms, 256 k-points, bands at 144 k-points): 21 s on 4 vCPUs (AMD EPYC).", "Together these used 16 vCPU-minutes."]}}